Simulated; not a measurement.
{"formula": "Mg3ZnGa", "space_group": "C2/m", "property": "vacancy", "of": {"defect": "Zn vacancy", "charge": 0}, "method": {"name": "r²SCAN supercell, relaxed in a fixed cell", "program": "dft", "known_error": "In 25 pure metals the vacancy's energy was 0.3 eV from the measured one on average and up to 1.1 eV off; no alloy or metallic compound was checked, and of magnetic compounds only two oxides, whose O vacancies were 0.3 and 0.9 eV too high."}, "notes": ["It is in a supercell of 50 atoms that repeats every 9.6 Å.", "Its cell was run without spin, so no moment was looked for.", "In the compound the chemical potential of Zn is at most its element's, and wherever it is lower, the vacancy costs less by as much."], "structure": {"cell": {"a": 9.673, "b": 4.408, "c": 9.637, "beta": 107.74}, "sites": [["Mg", "4i", 0.0926, 0, 0.401], ["Mg", "4i", 0.2546, 0, 0.7395], ["Mg", "4i", 0.3996, 0, 0.0992], ["Zn", "4i", 0.3889, 0, 0.3953], ["Ga", "4i", 0.1115, 0, 0.1136]], "relaxed_in": "r²SCAN", "starting_structure": "a calculated one from the Alexandria database"}, "values": {"formation_energy_with_its_atom_put_in_its_element_eV": 0.5, "the_same_with_no_atom_moved_eV": 0.65, "element_as": "hcp Zn (space group P6_3/mmc)", "change_of_net_moment_muB": null}, "ground_state": {"method": "r²SCAN", "program": "dft", "energy_above_hull_meV_per_atom": 58, "magnetic_order": "none"}, "notes_on_the_results": {"notes": ["Relaxing moves the nearest atoms: 1 Zn by 0.51 Å inwards; 8 Mg by between 0.10 Å inwards and 0.19 Å outwards. The only distance that shortens by 0.4 Å or more, to under 3.6 Å, is Mg–Zn, from 3.91 to 3.40 Å.", "A learned potential (PET-OMat) gave DFT its first guess, and found no other low minimum by pushing the atoms around this vacancy. From the undistorted crystal, DFT reached the same energy."]}, "run_times": {"this_property": ["The learned potential PET-OMat, relaxations of a supercell with a vacancy (49 atoms, 1 defect position): 44 s on 16 vCPUs (AMD EPYC).", "r²SCAN relaxation in a fixed cell, 3 runs (20 k-points): from 25 s (50 atoms, 5 steps) to 44 s (49 atoms, 6 steps) on 16 vCPUs, summing to 1.7 min.", "r²SCAN single point, 3 runs: from 21 s (49 atoms, 20 k-points) to 2.4 min (49 atoms, 160 k-points) on 16 vCPUs (Intel Xeon), summing to 3.1 min.", "r²SCAN single point (10 atoms, 100 k-points): 9 s on 4 vCPUs (Intel Xeon).", "Together these used 89 vCPU-minutes.", "Its runs, timed or not, include those on the perfect crystal, but not any shared ones behind its element's energy."]}}